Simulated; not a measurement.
{"formula": "AgCuS", "space_group": "Cmcm", "property": "point defect", "of": {"defect": "interstitial S"}, "method": {"name": "r²SCAN supercell at one k-point, searched from several starting structures in PBEsol, corrected for its size, and set against HSE06's band edges", "program": "VASP 6.6.1, with our DFT code for the band edges and the permittivity, and pydefect 0.10.1 for the correction"}, "notes": ["Charges from 0 to −2 were calculated, in a supercell of 48 atoms whose images lie 10.4 Å apart. There, at one mean-value k-point, away from Γ, VASP relaxed nine defect structures with PBEsol, and then, with r²SCAN, the best at each charge that the defect held. A relaxation stops, often at its first step in the second functional, once it is predicted to gain under 4 meV more in the first or 8 meV in the second, and that gain is counted. One that runs out of steps may have up to 50 meV left. The size correction (after Kumagai and Oba) uses a static permittivity of 11.0 to 13.0 by axis, from our DFT code's perturbation theory with r²SCAN. That functional gives this crystal a direct gap of only 0.43 eV, so the permittivity is a rough one, from a coarse k-mesh that avoids the points of high symmetry.", "Aligned by the mean electrostatic potential, HSE06's valence-band top lies 0.65 eV below r²SCAN's, and its conduction-band bottom 0.04 eV below r²SCAN's, whose gap is 0.42 eV with the supercell's settings. Unless it is said below, a deep level stays put while those edges move, so its depth changes by that edge's shift.", "Each charge's spin was chosen at a k-point that splits degenerate levels, and in PBEsol unless another came close there, so a higher one may be the true one. Only its likeliest places were calculated, so a lower one may have been missed. Only the nearest neighbours are listed, so longer bonds may be left out.", "The remaining notes are on the crystal's structure and ground state.", "r²SCAN puts Cu's and Ag's filled d levels too high, so such a compound's gap is typically 0.6 to 1.1 eV too narrow, and can close."], "caution": "Some of these results are doubtful; see the notes after them.", "values": {"host_band_gap_eV": 1.02, "stable_charges": [0, -2], "further_charges_may_be_stable": true, "transition_levels": [{"charges": "0/-2", "above_valence_band_eV": 0.77, "below_conduction_band_eV": 0.26}], "formation_energy_with_fermi_level_at_valence_band_top_eV": {"0": 1.26, "-1": 2.47, "-2": 2.8}, "formation_energy_with_fermi_level_in_mid_gap_eV": 1.26, "growth_for_these_energies": {"favours_the_defect": "most", "chemical_potentials_from_elements_at_0_K_eV": {"S": -0.38}, "in_equilibrium_with": ["the phases into which the crystal would decompose, in its place", "elemental Ag", "solid Ag₂S from the Materials Project"]}, "opposite_growth": {"chemical_potentials_from_elements_at_0_K_eV": {"S": -0.42}, "in_equilibrium_with": ["the phases into which the crystal would decompose, in its place", "solid Cu₃S₂ (structure by analogy)", "solid CuS from our own calculations"], "adds_to_formation_energy_eV": 0.05}}, "structure": {"cell": {"a": 3.93, "b": 6.767, "c": 8.273}, "sites": [["Ag", "4a", 0, 0, 0], ["Cu", "4c", 0, 0.4708, 0.25], ["S", "4c", 0, 0.8072, 0.25]], "relaxed_in": "r²SCAN", "starting_structure": "a measured one from the Crystallography Open Database"}, "ground_state": {"method": "r²SCAN", "program": "our DFT code", "energy_above_hull_meV_per_atom": 17, "magnetic_order": "none"}, "notes_on_the_results": {"notes": ["The level (0/−2) takes more than one electron at once (negative U), and there the charge −1 lies 0.44 eV higher.", "At a charge of −2, it has 2 Cu at 2.27 Å and 3 Ag at 2.46 to 2.69 Å, and one Ag atom has moved 1.0 Å away from it. At a charge of 0, it has 1 S at 2.11 Å, 1 Cu at 2.27 Å and 1 Ag at 2.54 Å, and 2 Ag atoms have moved 1.1 Å off their sites.", "These energies put the crystal 17 meV per atom above its competing phases of other formulas, which is within the functional's error, so it is taken as level with them, which narrows the chemical potentials' range or fixes them. From its element at 0 K, whatever else that would form, it costs 0.37 eV less.", "The following capture's numbers are only for information, and aren't settled, since its level may in truth be shallow. At a charge of −1 the defect can capture an electron from the conduction-band bottom, which frees 0.70 eV. Its luminescence isn't settled, since with the atoms held the charge of −2 didn't stay on the defect, so these numbers are only for information. The atoms then rearrange, by 43.3 amu^½ Å in mass-weighted distance, and give 1.17 eV to phonons, which is more than that, so it gives off no light. An atom moves by 1.5 Å or more, so that distance is too long if a like site lies nearer. By the forces that set off that motion, the phonons' mean energy is 5 meV, and so the Huang–Rhys factor is 247. The two states' parabolas cross 0.05 eV up, which is the classical barrier to capture without light. Any error in HSE06's gap passes into these energies. This capture is at the level (−1/−2), 0.32 eV above the valence-band top and 0.70 eV below the conduction-band bottom. That isn't among the levels above, since the state at a charge of −1 misses being stable by 0.44 eV where it comes nearest. In that state, with one unpaired electron, it has 1 S at 2.12 Å, 1 Cu at 2.28 Å and 1 Ag at 2.54 Å, and 2 Ag atoms have moved 1.1 Å off their sites.", "At a charge of 0 and −2 at least one starting structure didn't settle, or rearranged the whole cell, and is left out. No run was made at a positive charge, since the search stops where PBEsol shows no level of the defect's own for more holes, so such a state isn't ruled out. That near the conduction-band bottom, and at so high a charge, (0/−2) may not lie in the gap at all, given the error of the correction for the cell's size.", "Another form of this crystal is 1 meV per atom lower, so this one may be unstable to a distortion that this supercell can't hold.", "The remaining notes are on the crystal's structure and ground state.", "The crystal's relaxation began in space group Cmc2_1 with 6 atoms in the primitive cell, and ended within 0.03 Å of the higher symmetry of space group Cmcm."], "on_the_method": {"known_error": "This sort of defect wasn't checked systematically, but donors' levels deeper than 0.1 eV were 0.4 eV from measured ones on average, and anion vacancies' 0.6 eV; formation energies were 0.5 eV off for Schottky and Frenkel pairs, nearly all in halides, and a like calculation of neutral oxygen vacancies was 0.8 eV off."}}, "run_times": {"this_property": ["Our DFT code, r²SCAN single point, 2 runs (6 atoms): 13 s (108 k-points) and 27 s (384 k-points) on 4 vCPUs (Intel Xeon).", "Our DFT code, HSE06 single point with band energies (6 atoms, 144 k-points, bands at 4 k-points): 51 s on 16 vCPUs (Intel Xeon).", "Our DFT code, r²SCAN single point with band energies (6 atoms, 180 k-points, bands at 4 k-points): 16 s on 4 vCPUs (Intel Xeon).", "Our DFT code, r²SCAN DFPT permittivity and Born charges with their ground state (6 atoms, 108 k-points): 10 min on 4 vCPUs (Intel Xeon).", "Our DFT code, r²SCAN DFPT Γ-point phonons with their ground state (6 atoms, 108 k-points): 4.6 min on 16 vCPUs (Intel Xeon).", "pydefect, finite-size charge corrections, 8 runs: 2 to 3 s each on 4 vCPUs (AMD EPYC), summing to 22 s.", "Its runs, timed or not, include those on the perfect crystal, and any on an element, but not those behind its hull of competing phases."]}}